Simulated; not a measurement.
{"formula": "NbIrCuAl", "space_group": "F-43m", "property": "spin–orbit splittings at the band edges", "method": {"name": "r²SCAN with spin–orbit coupling", "program": "dft", "known_error": "In our tests on 11 semiconductors with no atom heavier than tellurium, r²SCAN's split-off energies were typically 5% under the measured ones (in Carrier and Wei, arXiv:cond-mat/0403409), while its gaps are usually too narrow, and its spin splittings have had only one test against measurement (Sakano et al., arXiv:1205.3005)."}, "notes": ["The bands, and so the gap, were made self-consistent with spin–orbit coupling, with no atom moved.", "The remaining notes are on the crystal's structure and ground state.", "In an intermetallic compound, boride, carbide or silicide of a transition metal, the gap in r²SCAN can be too wide as well as too narrow."], "caution": "Some of these results are doubtful; see the notes after them.", "structure": {"cell": {"a": 6.161}, "sites": [["Nb", "4a", 0, 0, 0], ["Ir", "4c", 0.25, 0.25, 0.25], ["Cu", "4d", 0.75, 0.75, 0.75], ["Al", "4b", 0.5, 0.5, 0.5]], "relaxed_in": "r²SCAN", "starting_structure": "a calculated one from the Open Quantum Materials Database"}, "values": {"r²SCAN_gap_without_the_coupling_eV": 0.09, "r²SCAN_gap_with_the_coupling_eV": 0.07, "valence_top_at": "L", "conduction_bottom_at": "X", "valence_spin_splitting_meV": 0, "valence_spin_splitting_coefficient_α_eV_Å": 0.1, "conduction_spin_splitting_meV": 0, "conduction_spin_splitting_coefficient_α_eV_Å": "under 0.05"}, "ground_state": {"method": "r²SCAN", "program": "dft", "energy_above_hull_meV_per_atom": 38, "magnetic_order": "none"}, "notes_on_the_results": {"notes": ["r²SCAN's gap with the coupling, 0.07 eV, is well under HSE06's with spin–orbit coupling, 0.50, which can make the spin splittings many times too large.", "Without the coupling, neither edge is a threefold level that lies clear of the other bands, so no split-off energy is given.", "Spins at the valence edge: the band's two branches lie within 1 meV of each other. Near L they part by 2αk, with a linear coefficient α of 0.10 eV Å along [1 1 1] and next to nothing across it. The two branches carry next to no spin.", "Spins at the conduction edge: the band's two branches lie within 1 meV of each other. Near X they have no splitting that is linear in k, or one with a coefficient under 0.05 eV Å. The fit gives about 0.032, which is too small to be resolved here."]}, "run_times": {"this_property": ["r²SCAN+SOC single point with band energies (4 atoms, 6×6×6 k-mesh, with a search for the band edges over many further k-points): 11 s on 4 vCPUs (AMD EPYC)."]}}